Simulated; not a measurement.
{"step": "a step that breaks Ga138–H267, Ga150–O243 and O268–H270 and forms Al136–O268, Ga150–O153 and H267–H270, which the search gave in place of Ga–H + H₂O → Ga–OH + H₂", "site": "a dangling bond on Ga, backed by three N", "place": "0.6 Å into the Al₀.₂₅Ga₀.₇₅N from interface 1, the metal face, (0001), of Al₀.₂₅Ga₀.₇₅N under SiO₂", "stack": "SiO₂ on the polar faces of Al₀.₂₅Ga₀.₇₅N", "model": "The clean cell has 266 atoms and is 11.5 × 11.5 Å in the plane. It repeats 12 Å of Al₀.₂₅Ga₀.₇₅N and 13 Å of amorphous SiO₂, with no vacuum. In the plane the Al₀.₂₅Ga₀.₇₅N has r²SCAN's lattice constant of GaN (a = 3.184 Å). About a quarter of each plane's cations are Al, at random, but its band edges are an ordered alloy's. The film is one small, fully bonded network of about 2.3 g/cm³, which stands in for the glass. Interface 1 has nine Ga–O and three Al–O bonds to the film. Interface 2 has seven N–Si and four N–Ga bonds to the film, with four Ga atoms in the film beside it. Both faces' bonding was chosen by counting electrons, to fill every bond and to offset the crystal's polarisation. The cell has one threefold Al atom and three threefold O atoms. The cell began with the bonds of a model of SiO₂ on the polar faces of GaN. That is one of 48 networks that were annealed by switching bonds under a model of springs, with six H atoms on chosen sorts of site. The learned potential PET-MAD relaxed the lowest, and r²SCAN chose among eight for a low energy, a clean gap, a small field in the channel and a usual density. The cell was aged until 47 anneals and pushes with PET-MAD proposed nothing that r²SCAN put 0.01 eV lower. r²SCAN then relaxed its atoms and its period. A real interface has many local structures, and this is only one.", "method": "Plane-wave PAW DFT in our DFT code, with waves that fade out about a cutoff of 510 eV and end at 561, the one k-point (¼, ¼, ¼) and 0.01 eV of Gaussian smearing. A model of springs sketched routes for this step, with its possible partners and the sides from which they meet. A learned potential followed those, and proposed 2 routes. The meta-GGA r²SCAN took a single point at each one's top, and relaxed the ends of each, with all atoms free in a fixed lattice. It ran a climbing-image nudged elastic band of five inner images on 1 of them. The screened hybrid HSE06 then relaxed that route's ends and band again. The values in the double range-separated hybrid HISS are single points on HSE06's structures. The values in r²SCAN+rVV10 and the GGA RPBE are single points on r²SCAN's structures. The periodic images of each stage's fitted dipole are removed by this study's own model of layered dielectrics. Every functional's start, top and end were solved with a search for lower electronic states. This is one step at one site of one model, and another mechanism can be lower. The energies have no vibrations, tunnelling or temperature.", "known_errors": "Against 10 measured activation energies of H₂'s reaction with dangling bonds and of the H's loss, with zero-point terms, HSE06 was 0.35 eV off on average (16% of their size). That missed our marks, but beat predicting no change between like cases. The others' mean misses were: HISS 0.36 eV (17%), r²SCAN 0.39 eV (18%). At the Si and Ge of a channel, its barriers counted from H₂ in the gas were on average 0.33 eV too low (21%), and its energies to free an H atom 0.48 eV too high (18%). Some of the measured barriers count from H₂ dissolved in the oxide, which could move that first error by 0.1 eV (6%) either way. Those are all in Si, SiGe, SiC or SiO₂, and no other material's, passivant's or step's energy was checked. In 162 cases drawn at random, a wider search from another seed found a top over 0.1 eV lower in r²SCAN for 11, by up to 1.05 eV (65% of its barrier). In 124 cases, VASP's r²SCAN barrier on the same structures differed by 0.01 eV on average (0.9%).", "notes": ["The path was begun for the named step, so a more direct one between these ends can be much lower.", "In HSE06 and r²SCAN an atom over 5 Å away moves by over 0.4 Å between the ends, so the energies may include a change in the stack itself."], "conventions": "The reaction energy is the end's less the start's. Each is this route's own local minimum, with the reactants or the products side by side, and their lowest form can lie well under it. Atoms keep their numbers in the clean stack, but for added ones and the site's own H, which follow those, and z runs across the layers. Each near atom is given in one periodic image, so a bond may cross the cell's edge. An IAO charge is an atom's charge in our DFT code's intrinsic atomic orbitals.", "bonds_in_HSE06": {"broken": ["Ga138–H267", "Ga150–O243", "O268–H270"], "formed": ["Al136–O268", "Ga150–O153", "H267–H270"]}, "barrier_eV": {"HSE06": 1.29, "HISS": 1.44, "r²SCAN": 1.17, "r²SCAN+rVV10": 1.17, "RPBE": 1.1}, "reverse_barrier_eV": {"HSE06": 0.25, "HISS": 0.3, "r²SCAN": 0.24, "r²SCAN+rVV10": 0.24, "RPBE": 0.23}, "reaction_energy_eV": {"HSE06": 1.04, "HISS": 1.14, "r²SCAN": 0.94, "r²SCAN+rVV10": 0.93, "RPBE": 0.87}, "eV over the neutral passivated site alone and H₂O in the gas": {"start": {"HSE06": -1.37, "HISS": -1.6, "r²SCAN": -1.55, "r²SCAN+rVV10": -1.76, "RPBE": -0.58}, "top": {"HSE06": -0.08, "HISS": -0.16, "r²SCAN": -0.38, "r²SCAN+rVV10": -0.59, "RPBE": 0.52}, "end": {"HSE06": -0.33, "HISS": -0.46, "r²SCAN": -0.62, "r²SCAN+rVV10": -0.83, "RPBE": 0.29}}, "agreement_of_the_functionals": {"spread_of_the_barrier": "0.34 eV, or 26% of HSE06's barrier", "all_give_the_reaction_energy_one_sign": true}, "paths": {"HSE06": {"distance_along_it_angstrom": [0.0, 1.61, 2.6, 3.07, 4.24, 5.23, 6.29], "uncorrected_energy_eV": [0.0, 0.38, 0.8, 0.86, 1.29, 1.07, 1.04], "lengths_angstrom": {"Al136–O268": [3.17, 2.87, 2.43, 2.2, 2.08, 1.98, 1.97], "Ga138–H267": [1.53, 1.53, 1.53, 1.54, 1.71, 1.98, 2.11], "Ga138–O268": [3.43, 3.13, 2.97, 2.97, 2.8, 2.81, 2.77], "Ga150–O153": [3.05, 2.76, 2.24, 2.13, 2.14, 2.1, 2.1], "Ga150–O243": [2.21, 2.93, 3.09, 3.13, 3.11, 3.13, 3.13], "H267–H270": [2.45, 2.28, 1.96, 1.82, 0.92, 0.77, 0.77], "O268–H270": [0.99, 0.99, 0.98, 0.98, 1.36, 2.13, 2.74]}}, "r²SCAN": {"distance_along_it_angstrom": [0.0, 1.41, 2.65, 3.86, 5.09, 6.15, 7.11], "uncorrected_energy_eV": [0.0, 0.26, 0.75, 0.75, 1.17, 0.97, 0.94], "lengths_angstrom": {"Al136–O268": [3.18, 2.98, 2.44, 2.0, 2.05, 1.97, 1.97], "Ga138–H267": [1.53, 1.53, 1.53, 1.55, 1.7, 1.98, 2.1], "Ga138–O268": [3.44, 3.24, 2.98, 2.98, 2.81, 2.8, 2.76], "Ga150–O153": [3.06, 2.88, 2.24, 2.04, 2.13, 2.1, 2.1], "Ga150–O243": [2.22, 2.86, 3.1, 3.22, 3.13, 3.15, 3.14], "H267–H270": [2.44, 2.33, 1.98, 1.64, 0.92, 0.77, 0.77], "O268–H270": [0.99, 0.99, 0.99, 0.98, 1.37, 2.19, 2.72]}}}, "hydrogen's_vibrations_in_r²SCAN": {"moving_atoms_with_all_others_held": ["H267", "H270"], "harmonic_modes_per_cm": {"start": [567, 630, 736, 1286, 2114, 3158], "top": ["389i", 510, 1137, 1299, 1619, 2119], "end": [299, 366, 514, 775, 943, 4025]}, "zero_point_energy_to_add_eV": {"barrier": {"H": -0.112, "D": -0.079}, "reverse_barrier": {"H": -0.015, "D": -0.01}, "reaction_energy": {"H": -0.097, "D": -0.069}}}, "rates": {"about": "Estimates as (kT/h) exp(−barrier/kT), with any zero-point term above, and with no entropy or tunnelling. They are for atoms that already lie as at that end, so the supply of a reactant isn't in them. A barrier under 0.15 eV has none, nor has a path with no top between its ends, or an end that is held or that lies over a dip. The isotope ratio is from the harmonic partition functions of the modes above. An error of 0.1 eV is a factor of 18 at 125 °C, and of 6 at 400 °C.", "forward at 125 °C": {"log10_per_second": {"HSE06": -2.0, "HISS": -3.9, "r²SCAN": -0.5, "r²SCAN+rVV10": -0.5, "RPBE": 0.4}, "spread_in_decades": 4.3, "rate_over_that_with_D_for_every_moving_H": 3.0}, "forward at 400 °C": {"log10_per_second": {"HSE06": 4.3, "HISS": 3.2, "r²SCAN": 5.2, "r²SCAN+rVV10": 5.2, "RPBE": 5.7}, "spread_in_decades": 2.5, "rate_over_that_with_D_for_every_moving_H": 2.1}, "reverse at 125 °C": {"log10_per_second": {"HSE06": 9.9, "HISS": 9.3, "r²SCAN": 10.1, "r²SCAN+rVV10": 10.1, "RPBE": 10.2}, "spread_in_decades": 0.9, "rate_over_that_with_D_for_every_moving_H": 1.8}, "reverse at 400 °C": {"log10_per_second": {"HSE06": 11.4, "HISS": 11.0, "r²SCAN": 11.5, "r²SCAN+rVV10": 11.5, "RPBE": 11.5}, "spread_in_decades": 0.5, "rate_over_that_with_D_for_every_moving_H": 1.8}}, "electrons_in_HSE06": {"gap of Al₀.₂₅Ga₀.₇₅N, eV": 3.72, "start": {"iao_charges": {"H267": -0.13, "O268": -0.65, "H269": 0.4, "H270": 0.41, "Ga138": 0.68}, "localised orbitals over the valence edge of Al₀.₂₅Ga₀.₇₅N": [{"eV": -0.26, "spin": "both", "filling": 1.0, "largest_shares": {"H267": 0.2, "O152": 0.08, "H155": 0.07, "N122": 0.06}}]}, "top": {"iao_charges": {"H267": -0.08, "O268": -0.7, "H269": 0.42, "H270": 0.25, "Ga138": 0.83}}, "end": {"iao_charges": {"H267": 0.12, "O268": -0.76, "H269": 0.41, "H270": 0.03, "Ga138": 0.91}}}, "ends_in_HSE06": {"start": [{"atom": "H267", "bonds_angstrom": {"Ga138": 1.533}}, {"atom": "O268", "bonds_angstrom": {"H270": 0.985, "H269": 0.995, "Ga137": 1.968}, "bond_angles_degrees": [107.7, 116.0, 119.5]}, {"atom": "H269", "bonds_angstrom": {"O268": 0.995}}, {"atom": "H270", "bonds_angstrom": {"O268": 0.985}}, {"atom": "Ga138", "bonds_angstrom": {"H267": 1.533, "N124": 1.977, "N122": 1.978, "N125": 2.005}, "bond_angles_degrees": [105.6, 107.2, 109.8, 110.8, 111.3, 112.0]}], "end": [{"atom": "H267", "bonds_angstrom": {"H270": 0.766}}, {"atom": "O268", "bonds_angstrom": {"H269": 0.962, "Ga137": 1.963, "Al136": 1.968}, "bond_angles_degrees": [98.3, 126.0, 135.3]}, {"atom": "H269", "bonds_angstrom": {"O268": 0.962}}, {"atom": "H270", "bonds_angstrom": {"H267": 0.766}}, {"atom": "Ga138", "bonds_angstrom": {"N122": 1.888, "N124": 1.888, "N125": 1.937}, "bond_angles_degrees": [112.6, 114.5, 119.8]}]}, "near_atoms_in_HSE06_angstrom": {"start": {"H270": [0.66, -1.36, 0.9], "H267": [0.17, 0.89, 0.06], "O268": [0.32, -2.02, 0.25], "H269": [-0.67, -2.05, 0.33], "Ga138": [0.14, 0.94, -1.48], "O266": [1.33, -0.27, 2.05], "N122": [-1.61, 0.37, -2.18], "Ga137": [1.03, -2.03, -1.58], "N124": [1.47, -0.29, -2.28], "O226": [-1.22, 0.26, 2.53], "O151": [2.82, -0.74, 0.03], "Al136": [-2.09, -1.4, -1.71], "Si198": [0.3, 0.8, 2.71], "Si191": [2.9, -0.56, 1.61], "O259": [0.64, 2.26, 2.11], "O152": [-2.6, 2.24, 0.09], "N125": [0.6, 2.79, -2.1], "N121": [-0.72, -2.59, -2.3], "Ga140": [3.23, 0.14, -1.55], "Ga148": [-2.88, 1.73, -1.63], "O153": [-2.28, -1.94, -0.04], "O229": [2.46, 3.28, 0.51], "Ga107": [-1.58, 0.45, -4.13], "Al109": [1.5, -0.29, -4.14], "O245": [3.34, -1.8, 2.53], "Si185": [-3.7, -1.84, 0.77], "N93": [0.21, 0.97, -4.73], "Ga110": [0.67, 2.74, -4.09], "O154": [0.92, -5.15, 0.11], "Ga150": [-4.27, -3.58, -1.66], "O243": [-4.48, -3.34, 0.53]}, "top, those over 0.1 Å from the start": {"H270": [0.0, 0.0, 0.0], "O268": [-0.34, -1.3, -0.16], "H269": [-0.39, -1.67, 0.73], "Ga138": [0.2, 0.98, -1.7], "O266": [1.32, -0.08, 2.03], "O226": [-1.22, 0.39, 2.5], "O151": [2.72, -0.79, -0.01], "Al136": [-1.94, -1.51, -1.48], "Si198": [0.29, 0.94, 2.73], "O259": [0.57, 2.43, 2.17], "O153": [-2.76, -2.68, -0.21], "O245": [3.24, -1.75, 2.56], "Si185": [-3.87, -2.11, 0.89], "O154": [0.82, -5.14, 0.05], "Ga150": [-4.03, -3.49, -1.72], "O243": [-4.77, -3.4, 1.29]}, "end, those over 0.1 Å from the start": {"H270": [0.21, 1.31, 0.19], "H267": [-0.54, 1.42, 0.13], "O268": [-0.32, -1.33, -0.29], "H269": [-0.17, -1.12, 0.64], "Ga138": [0.18, 0.94, -1.79], "O266": [1.29, -0.02, 1.95], "O226": [-1.22, 0.41, 2.52], "O151": [2.72, -0.78, -0.02], "Al136": [-1.9, -1.52, -1.44], "Si198": [0.29, 0.95, 2.77], "Si191": [2.81, -0.51, 1.56], "O259": [0.55, 2.47, 2.28], "N121": [-0.66, -2.66, -2.35], "O153": [-2.78, -2.71, -0.21], "O229": [2.38, 3.2, 0.53], "O245": [3.18, -1.72, 2.56], "Si185": [-3.87, -2.11, 0.89], "O154": [0.83, -5.18, 0.05], "Ga150": [-4.02, -3.48, -1.72], "O243": [-4.78, -3.39, 1.32]}}, "run_times": ["r²SCAN relaxation in our DFT code (266 atoms): 43 s on 16 vCPUs (AMD EPYC).", "r²SCAN single point with a search for lower states in our DFT code, 4 runs (266 to 269 atoms): 146 to 218 s each on 16 vCPUs (AMD EPYC, Intel Xeon).", "sketches of the reaction's routes from a model of springs: 3 s on 2 vCPUs (AMD EPYC).", "searches for saddles and their ends with a learned potential, and not DFT (269 atoms): 93 s on one shared H100.", "r²SCAN single point in our DFT code, 2 runs (269 atoms): 62 to 67 s each on 16 vCPUs (AMD EPYC).", "r²SCAN relaxation of a reaction's end in our DFT code, 4 runs (269 atoms): 133 to 427 s each on 16 vCPUs (AMD EPYC, Intel Xeon).", "r²SCAN elastic band in our DFT code (269 atoms): 2,216 s on 16 vCPUs (Intel Xeon).", "HSE06 relaxation in our DFT code (266 atoms): 25 s on one H100.", "HSE06 single point with a search for lower states in our DFT code (266 atoms): 35 s on one H200.", "HSE06 relaxation of a reaction's end in our DFT code (269 atoms): 395 s on 16 vCPUs (AMD EPYC).", "HSE06 relaxation of a reaction's end in our DFT code (269 atoms): 18 s on one H100.", "HSE06 elastic band in our DFT code (269 atoms): 3,088 s on 32 vCPUs (AMD EPYC).", "HSE06 single point with a search for lower states in our DFT code, 3 runs (269 atoms): 688 to 1,926 s each on 32 vCPUs (AMD EPYC, Intel Xeon).", "HISS single point with a search for lower states in our DFT code, 3 runs (269 atoms): 747 to 856 s each on 32 vCPUs (AMD EPYC).", "HISS single point with a search for lower states in our DFT code (266 atoms): 73 s on one H100.", "RPBE single point with a search for lower states in our DFT code, 4 runs (266 to 269 atoms): 133 to 178 s each on 16 vCPUs (AMD EPYC, Intel Xeon).", "r²SCAN+rVV10 single point with a search for lower states in our DFT code, 4 runs (266 to 269 atoms): 160 to 258 s each on 16 vCPUs (AMD EPYC, Intel Xeon).", "r²SCAN displacements of hydrogen in our DFT code, 3 runs (269 atoms): 367 to 613 s each on 16 vCPUs (AMD EPYC, Intel Xeon)."]}